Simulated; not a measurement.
{"step": "Ru(cyclo[C(CHCH3)CHCHCHCH])* → Ru* + cyclo[C(CHCH3)CHCHCHCH]*", "face": "Ru(0001)", "about": "Part of a network of reactions for the thermal atomic layer deposition of Ru on itself. The slab was cut from the crystal at rev-vdW-DF2's lattice (a = 2.711, c = 4.276 Å), and is 6.4 Å thick, with its lowest 50% of atoms held. In rev-vdW-DF2's tests of this slab with Cl, CO and an adatom, a finer k-mesh than the energies' moved an energy of adsorption by up to 0.01 eV (0.5%), a wider cell (where the site was the same) by 0.01 eV (0.6%), and more held layers by 0.07 eV (3.3%), where the percentages are of those energies' mean size.", "method": "Plane-wave PAW DFT in our DFT code. rev-vdW-DF2 made the structures and vibrations, from starts that learned potentials proposed, and r²SCAN+rVV10, optB88-vdW and RPBE are single points on those structures. optB88-vdW is close kin to rev-vdW-DF2, so their agreement shows little, and RPBE has no dispersion, so it binds large fragments too weakly. A star marks what is adsorbed. Each fragment is alone in its cell on a clean face, where a film that grows is crowded and rough. Energies are electronic, with no zero-point energy unless they say so. The slab is Ru64, with its lowest 32 atoms held, in a cell of 1.02 nm² by 22.5 Å, with a dipole correction. Its k-mesh is 2×2 shifted for structures and 3×3 shifted for energies, which are extrapolated from a Gaussian smearing of 0.2 eV. Each energy had a search for lower electronic states. rev-vdW-DF2's also tested for a magnet, and the other methods have spin only where it found one. Wavenumbers are with the slab held still, so by the reduced mass the stretch of a bond to one of its atoms is too low, by up to about half where that atom is much the lighter. Reactants and products are each at their lowest found, and apart, from runs that aren't among those timed here. Atoms count as bonded within 1.22 times the sum of their covalent radii plus 0.1 Å, and hollows of different stacking aren't told apart.", "search": "The learned potential PET-MAD began 32 scans, and refined the lowest, which it also tried at 24 other places. Another learned potential climbed from 32 copies of the lowest tops. DFT tried 2 of the lowest paths, and a lower one may exist. Moves between sites and conformers are taken to be faster than the step. One calculator jumped between all these structures, which is the likely cause of any warning on its trajectory's energy.", "known_errors": ["Against 15 barriers of small molecules on Ru, Rh, Ir and NiAl, derived from measurements (three are those of functionals that match molecular beams, one of them RPBE), the mean absolute error was 0.41 eV (46% of the mean size) in rev-vdW-DF2, 0.50 (55%) in r²SCAN+rVV10, 0.35 (39%) in optB88-vdW and 0.16 (18%) in RPBE. On average rev-vdW-DF2 put the 7 from the gas 0.56 eV (77%) too low, the 5 splittings on the surface 0.29 eV (31%) too low and the 3 recombinations 0.28 eV (22%) too high. In rev-vdW-DF2, 29 differences between them of over 0.2 eV (0.87 on average) were 58% off, and 86% had the right sign. So rev-vdW-DF2 missed our pass mark (0.2 eV and 25%, with differences under 50% off and 85% right in sign). RPBE met it. Trends between faces are barely tested. No measured case had a halogen, a precursor or a large ligand, or was on Mo or a silicide.", "In all 26 whole reactions that were checked against tabulated enthalpies (of metal halides, carbonyls and RuO₄), all four methods put the way from the gaseous precursor to the film too far uphill, by a mean 1.6 to 1.9 eV a molecule (47% to 57% of the mean size). Their spread doesn't show this error, and how it's shared among the steps is unknown.", "A random 162 steps were searched again on PET-MAD alone, about three times as hard and from another seed. In rev-vdW-DF2 its top was over 0.1 eV lower (about 14% of a typical barrier) in 24, and that much higher in 11. Only 10 of the lower ones were converged saddles that lead to the products, and those were at most 0.5 eV lower.", "As a test of the program alone, VASP made r²SCAN+rVV10 single points on the same structures for 1099 steps of smaller fragments without spin. Its barriers differed from our DFT code's by a mean 0.004 eV (0.6% of their mean size), and by at most 0.03."], "outcome": "The top is a saddle that was converged on DFT's forces, with a negative curvature along its mode. DFT relaxations from its two sides gave the structures before and after it. Those could stop at 0.05 eV/Å, so either may be a shelf and no true minimum.", "top_above_the_reactants_eV": {"rev-vdW-DF2": 0.45, "r²SCAN+rVV10": 0.44, "optB88-vdW": 0.43, "RPBE": 0.45, "range": "0.02 eV, 5% of their mean size (0.02 eV without RPBE)"}, "reaction_energy_eV": {"rev-vdW-DF2": -0.47, "r²SCAN+rVV10": -0.49, "optB88-vdW": -0.51, "RPBE": -0.56, "range": "0.09 eV, 18% of their mean size (0.04 eV without RPBE)", "signs": "agree"}, "rates": {"about": "By transition-state theory, at kT/h over the highest in free energy of the top and the two sides, with no tunnelling, diffusion or count of equivalent paths. Where two fragments meet, a constant is per site, and is to be multiplied by both coverages. The adsorbate's atoms vibrate harmonically on a rigid slab, with imaginary modes and those under 50 cm⁻¹ raised to that, which understates the entropy of what is loosely bound.", "°C": [200, 300, 400], "forward": {"rev-vdW-DF2_zero_point_change_to_the_top_eV": 0.02, "rev-vdW-DF2_prefactor_over_the_top_at_300_°C_per_s": "8.1e+12", "log10_rate_constant_per_s": {"rev-vdW-DF2": [7.8, 8.8, 9.4], "r²SCAN+rVV10": [8.0, 8.9, 9.5], "optB88-vdW": [8.1, 8.9, 9.6], "RPBE": [7.9, 8.8, 9.4], "range": [0.3, 0.1, 0.2], "range_without_RPBE": [0.3, 0.1, 0.2]}}, "backward": {"rev-vdW-DF2_zero_point_change_to_the_top_eV": -0.03, "rev-vdW-DF2_prefactor_over_the_top_at_300_°C_per_s": "3.3e+12", "log10_rate_constant_per_s": {"rev-vdW-DF2": [2.9, 4.6, 5.8], "r²SCAN+rVV10": [2.9, 4.6, 5.8], "optB88-vdW": [2.7, 4.5, 5.7], "RPBE": [2.0, 3.9, 5.2], "range": [0.9, 0.7, 0.6], "range_without_RPBE": [0.2, 0.1, 0.1]}}}, "in_rev-vdW-DF2": {"apart": {"Ru(cyclo[C(CHCH3)CHCHCHCH])*": "Ru to 3 Ru; C to 1 Ru (×5)", "Ru*": "Ru to 3 Ru", "cyclo[C(CHCH3)CHCHCHCH]*": "C to 1 Ru (×5)"}, "along_the_path": {"before": {"eV_against_the_top_on_the_structures_mesh": -0.47, "parting_Ru1–C13_Å": 2.06, "bonded": "Ru to 3 Ru; C to 1 Ru (×5)"}, "top": {"eV_against_the_top_on_the_structures_mesh": 0.0, "parting_Ru1–C13_Å": 2.54, "bonded": "Ru to 3 Ru; C to 1 Ru (×6)"}, "after": {"eV_against_the_top_on_the_structures_mesh": -0.07, "parting_Ru1–C13_Å": 2.95, "bonded": "Ru to 3 Ru; C to 1 Ru (×6)"}}, "at_the_top": {"bonds_to_the_slab_Å": {"Ru1–Ru(s)": [2.35, 2.38, 2.4], "C6–Ru(s)": [2.26], "C8–Ru(s)": [2.27], "C9–Ru(s)": [2.22], "C11–Ru(s)": [2.25], "C13–Ru(s)": [2.51], "C15–Ru(s)": [2.2]}, "own_bonds_Å": {"C2–C6": 1.51, "C6–C8": 1.42, "C8–C9": 1.47, "C9–C11": 1.44, "C11–C13": 1.48, "C8–C15": 1.48, "C13–C15": 1.45}, "bader_charge_e": -0.51, "bader_charges_e": {"Ru1": -0.03, "C2": 0.02, "C6": -0.1, "C8": -0.09, "C9": -0.13, "C11": -0.11, "C13": -0.15, "C15": -0.12}, "work_function_eV": {"clean": 5.3, "with_it": 4.04}, "d_band_centre_of_the_bonded_atoms_when_clean_eV": -1.46, "largest_move_of_a_slab_atom_Å": 0.19, "wavenumbers_cm-1": "74i 82 96 106 134 152 196 202 231 260 308 337 393 435 545 590 617 719 756 773 809 841 867 903 910 952 990 1010 1019 1056 1161 1209 1240 1273 1316 1328 1356 1396 1416 1464 2721 2872 2919 2944 2998 3054 3087 3098", "structure_Å": "Ru1 0.00 0.00 1.67; C2 5.73 3.35 2.89; H3 5.76 2.29 2.60; H4 6.70 3.80 2.60; H5 5.68 3.39 4.00; C6 4.57 4.10 2.30; H7 4.55 5.17 2.54; C8 3.28 3.50 2.18; C9 2.01 4.24 2.16; H10 1.94 5.27 2.52; C11 0.94 3.29 2.22; H12 -0.05 3.52 2.63; C13 1.52 1.93 2.31; H14 1.12 1.19 3.04; C15 2.96 2.06 2.23; H16 3.63 1.33 2.70; Ru(s) -1.56 -0.86 0.07; Ru(s) 1.44 -0.88 0.04; Ru(s) -0.09 1.72 0.03; Ru(s) 4.07 3.94 0.10; Ru(s) 1.24 3.95 0.10; Ru(s) 2.66 1.57 0.11"}}, "doubts": ["Some of these results are doubtful; see the notes after them."], "notes_on_the_results": {"doubts": ["Ru(cyclo[C(CHCH3)CHCHCHCH])* has a ring that lies on the slab, and holds its Ru by only one carbon, so it's well on the way to splitting."]}, "run_times": ["a search for a fragment's poses with the learned potential PET-MAD (80 atoms): 247 s on 16 vCPUs (AMD EPYC).", "a search for a step's saddles with the learned potential PET-MAD (80 atoms): 1,579 s on 16 vCPUs (AMD EPYC).", "rev-vdW-DF2 search for a saddle and its ends in our DFT code, with the learned potential PET-MAD choosing the steps (80 atoms): 527 s on 16 vCPUs (AMD EPYC).", "rev-vdW-DF2 relaxation of a slab in our DFT code (64 atoms): 29 s on 16 vCPUs (AMD EPYC).", "rev-vdW-DF2 single point on a slab in our DFT code, with a search for lower electronic states, 3 runs (64 to 80 atoms): 16 to 310 s each on 16 vCPUs (AMD EPYC).", "r²SCAN+rVV10 single point on a slab in our DFT code, with a search for lower electronic states, 2 runs (64 to 80 atoms): 109 to 130 s each on 16 vCPUs (AMD EPYC).", "optB88-vdW single point on a slab in our DFT code, with a search for lower electronic states, 2 runs (64 to 80 atoms): 32 to 43 s each on 16 vCPUs (AMD EPYC).", "RPBE single point on a slab in our DFT code, with a search for lower electronic states, 2 runs (64 to 80 atoms): 24 to 50 s each on 16 vCPUs (AMD EPYC).", "searches for saddles and their ends with a learned potential, and not DFT (80 atoms): 29 s on one shared H100.", "rev-vdW-DF2 force constants of an adsorbate by finite differences in our DFT code, 3 runs (80 atoms): 350 to 471 s each on 16 vCPUs (AMD EPYC)."]}